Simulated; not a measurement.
{"formula": "MnTaSe4", "space_group": "P2/m", "property": "one free layer's structure and bands, and the energy to peel it off the crystal", "method": {"name": "r²SCAN+rVV10", "program": "dft", "known_error": "Layers with moments or a Hubbard U are all but untested against measurement, and in our tests of r²SCAN+rVV10 on others its exfoliation energies lay within the wide scatter of measurements for three crystals and 35% under the one measurement for a fourth, and of gapless layers only graphene has been compared, whose work function it put 0.3 eV too low."}, "notes": ["The layer's values leave out spin–orbit coupling.", "The free layer keeps the order of spins that it has within the crystal, and no other was tried.", "r²SCAN can give a metal moments that the real one lacks, so the layer's may be false, and so may the bands that it has with them.", "The shortest contact between the crystal's layers is Se–Se.", "The layer was relaxed with about 14 Å of vacuum between its images, keeping its symmetry, and wasn't tested for distortions or unstable vibrations. Its cell is converged to about 0.3% by its stress, with any steps made between relaxations in fixed cells.", "The space group and the ground state are the bulk crystal's, as are the sizes of the errors in the later notes, though their warnings about the method hold for the layer too.", "The remaining notes are on the crystal's structure and ground state.", "Without a U, r²SCAN+rVV10 can turn an insulating sulfide or selenide with moments into a metal, as r²SCAN did GaV₄S₈ in our tests, though most such metals had no gap in HSE06 either.", "r²SCAN+rVV10 can give a metal moments that are too large, or that the real one lacks, and can choose the wrong order."], "caution": "Some of these results are doubtful; see the notes after them.", "structure": {"free_layer": {"layer_group_in_its_standard_setting": "p2/m11", "cell": {"a": 3.571, "b": 6.207, "gamma": 90.0}, "columns": ["element", "x", "y", "height_Å", "moment_within_its_sphere_μB"], "atoms": [["Mn", 0.0, 0.0, 0.0, 3.72], ["Ta", 0.5, 0.5, 0.0, 0.17], ["Se", 0.0, 0.6708, -1.543, -0.06], ["Se", 0.5, 0.1679, -1.495, -0.08], ["Se", 0.5, 0.8321, 1.495, -0.08], ["Se", 0.0, 0.3292, 1.543, -0.06]], "relaxed_in": "r²SCAN+rVV10"}, "bulk_crystal": {"cell": {"a": 6.225, "b": 3.577, "c": 6.08, "beta": 89.78}, "sites": [["Mn", "1a", 0, 0, 0], ["Ta", "1e", 0.5, 0.5, 0], ["Se", "2m", 0.3286, 0, 0.2541], ["Se", "2n", 0.1685, 0.5, 0.7562]], "relaxed_in": "r²SCAN+rVV10", "starting_structure": "a calculated one from the Alexandria database"}}, "values": {"exfoliation_energy_meV_per_Å2": 21.3, "exfoliation_energy_meV_per_atom": 79, "exfoliation_energy_from_a_better_stacking_meV_per_Å2": 21.6, "layer_band_gap_eV": 0.0, "layer_states_at_fermi_level_per_eV_per_atom": 0.32, "layer_work_function_eV": 5.3, "layer_magnetic_order": "ferromagnetic", "layer_net_moment_μB_per_formula_unit": 3.87, "layer_thickness_between_outermost_nuclei_Å": 3.09, "layer_strain_when_freed_percent": {"least": -0.3, "greatest": -0.2}, "layer_spacing_in_the_crystal_Å": 6.08, "shortest_contact_between_layers_Å": 3.67}, "ground_state": {"method": "r²SCAN+rVV10", "program": "dft", "energy_above_hull_meV_per_atom": 26, "magnetic_order": "ferromagnetic"}, "notes_on_the_results": {"notes": ["By an estimate from runs of rigid layers, the crystal would gain 0.4 meV/Å² by sliding its layers to another stacking."]}, "run_times": {"this_property": ["r²SCAN+rVV10 single point, 11 runs (6 atoms, spin-polarised): from 12 s (144 k-points, cell with vacuum) to 57 s (1,584 k-points) on 16 vCPUs, summing to 6.8 min.", "r²SCAN+rVV10 relaxation in a fixed cell, 4 runs (6 atoms, 144 k-points, spin-polarised, cell with vacuum, 4 steps): 16 to 20 s each on 16 vCPUs (AMD EPYC), summing to 72 s.", "r²SCAN+rVV10 single point with band energies (6 atoms, 144 k-points, bands at 174 k-points, spin-polarised, cell with vacuum): 25 s on 16 vCPUs (AMD EPYC).", "Together these used 2.2 vCPU-hours."]}}